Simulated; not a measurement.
{"formula": "AuPO4", "space_group": "I-4", "property": "Bader charges", "method": {"name": "r²SCAN, with Bader's analysis of the density", "program": "our DFT code", "known_error": "In our tests on over 100 crystals, our DFT code's and VASP's mean charges of an element differed by 0.01 e in the median, and by about 0.3 e at most, in perchlorates, where our DFT code's match a calculation with all the electrons."}, "notes": ["A Bader charge is not an oxidation state: in a salt it's usually smaller, and in an alloy it also counts how the atoms share the space.", "Our own script averages the atoms' charges, and gives any maximum of the density on a bond between two like atoms of a non-metal or metalloid to those atoms.", "The values leave out spin–orbit coupling.", "The remaining notes are on the crystal's structure and ground state.", "In our tests on compounds of Rh, Ir, Pd, Pt or Au with oxygen or a halogen, the gap in r²SCAN was typically 30 to 50% narrower than HSE06's, which may itself be too wide."], "values": {"mean_charges_e": {"Au": 1.37, "P": 3.86, "O": -1.31}, "mean_basin_volumes_Å3": {"Au": 18.8, "P": 2.9, "O": 13.3}}, "structure": {"cell": {"a": 5.915, "c": 4.277}, "sites": [["Au", "2a", 0, 0, 0], ["P", "2c", 0, 0.5, 0.25], ["O", "8g", 0.1073, 0.318, 0.0371]], "relaxed_in": "r²SCAN", "starting_structure": "a calculated one from the Open Quantum Materials Database"}, "ground_state": {"method": "r²SCAN", "program": "our DFT code", "energy_above_hull_meV_per_atom": 62, "magnetic_order": "none"}, "notes_on_the_results": {"notes": ["The remaining notes are on the crystal's structure and ground state.", "The crystal's relaxation began in space group P1 with 6 atoms in the primitive cell, and ended within 0.03 Å of the higher symmetry of space group I-4.", "The crystal lies 62 meV per atom above another structure of this formula, one from the Materials Project in space group C2/c."]}, "run_times": {"this_property": ["Our DFT code, r²SCAN single point with Bader charges (6 atoms, 500 k-points): 26 s on 4 vCPUs (Intel Xeon)."]}}